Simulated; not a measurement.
{"formula": "CsThSe2Cl", "space_group": "P2_1/m", "property": "spin–orbit splittings at the band edges", "method": {"name": "r²SCAN with spin–orbit coupling", "program": "dft", "known_error": "In our tests on 11 semiconductors with no atom heavier than tellurium, r²SCAN's split-off energies were typically 5% under the measured ones (in Carrier and Wei, arXiv:cond-mat/0403409), while its gaps are usually too narrow, and its spin splittings have had only one test against measurement (Sakano et al., arXiv:1205.3005)."}, "notes": ["The bands, and so the gap, were made self-consistent with spin–orbit coupling, with no atom moved.", "The crystal has an inversion, which with time reversal keeps every level twofold, so no band's spins are split.", "Coordinates of k are in the reciprocal axes of the conventional cell.", "The remaining notes are on the crystal's structure and ground state.", "The gap in r²SCAN+rVV10 is typically 20 to 30% too narrow, by our tests."], "caution": "The crystal's structure or ground state is in some doubt; see the notes after the results.", "values": {"r²SCAN_gap_without_the_coupling_eV": 2.74, "r²SCAN_gap_with_the_coupling_eV": 2.71, "valence_top_at": "zone-boundary point k = (0.5, 0, −0.5)", "conduction_bottom_at": "zone-boundary point k = (0.5, 0, 0)", "valence_spin_splitting_meV": 0, "valence_spin_splitting_coefficient_α_eV_Å": 0, "conduction_spin_splitting_meV": 0, "conduction_spin_splitting_coefficient_α_eV_Å": 0}, "structure": {"cell": {"a": 9.536, "b": 4.324, "c": 9.267, "beta": 103.17}, "sites": [["Cs", "2e", 0.2178, 0.25, 0.3153], ["Th", "2e", 0.3521, 0.25, 0.8193], ["Se", "2e", 0.613, 0.25, 0.3692], ["Se", "2e", 0.6631, 0.25, 0.9641], ["Cl", "2e", 0.0642, 0.25, 0.7189]], "relaxed_in": "r²SCAN+rVV10", "starting_structure": "a calculated one from the Alexandria database"}, "ground_state": {"method": "r²SCAN+rVV10", "program": "dft", "energy_above_hull_meV_per_atom": 63, "magnetic_order": "none"}, "notes_on_the_results": {"notes": ["Without the coupling, the valence edge at the zone-boundary point k = (0.5, 0, −0.5) has three levels within 362 meV. With it, the second pair of levels there lies 288 meV lower than the first, and the third 449 meV lower. The closest fit to one threefold level has a split-off energy of 199 meV. That doesn't count as a value, since levels so far apart may be unrelated, and fit by chance.", "Without the coupling, the conduction edge isn't a threefold level that lies clear of the other bands, so it gets no split-off energy.", "The remaining notes are on the crystal's structure and ground state.", "The crystal's relaxation moved far from the starting structure."]}, "run_times": {"this_property": ["r²SCAN single point, 2 runs (10 atoms): 20 s (24 k-points) and 45 s (100 k-points) on 4 vCPUs (Intel Xeon).", "r²SCAN single point with band energies (10 atoms, 24 k-points, bands at 85 k-points): 10 s on 16 vCPUs (Intel Xeon).", "r²SCAN single point with band energies (10 atoms, 24 k-points, bands at 33 k-points): 36 s on 4 vCPUs (Intel Xeon).", "r²SCAN+SOC single point with band energies (10 atoms, 24 k-points, with a search for the band edges over many further k-points): 17 s on 16 vCPUs (Intel Xeon).", "Together these used 14 vCPU-minutes."]}}